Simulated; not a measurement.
{"formula": "Pb4V2O4(Se2O5)(SeO3)4", "space_group": "Fdd2", "property": "relaxed structure and ground state", "method": {"name": "PBE", "program": "dft", "in_general": "The crystal is relaxed with density functional theory in a plane-wave PAW code, using PBE, a GGA functional, with spin. DFT starts from a learned potential's guess (PET-MAD or PET-OMat) where that lies near the starting structure, and from the starting structure too where the guess goes far. A few collinear magnetic orders are tried wherever a moment survives, and the relaxation keeps the starting symmetry unless such an order lowers it. All this is at 0 K, for perfectly ordered crystals, without zero-point energy, spin–orbit coupling, a Hubbard U or long-range dispersion forces.", "caveats": ["Spin–orbit coupling, which is left out, may narrow this gap. In our tests on 186 insulators with lead, pooled over methods from PBE and r²SCAN to hybrids and G₀W₀, it took 0.3 eV off the gap in the median, and up to 1.4."]}, "structure": {"cell": {"a": 12.353, "b": 26.101, "c": 13.601}, "sites": [["Pb", "16b", 0.0971, 0.2081, 0], ["Pb", "16b", 0.1208, 0.1239, 0.7172], ["V", "16b", 0.1066, 0.1332, 0.2552], ["Se", "16b", 0.0976, 0.0632, 0.9533], ["Se", "16b", 0.1053, 0.4465, 0.7212], ["Se", "16b", 0.1235, 0.0236, 0.5177], ["O", "8a", 0, 0, 0.4545], ["O", "16b", 0.0144, 0.4247, 0.5281], ["O", "16b", 0.0353, 0.4007, 0.7903], ["O", "16b", 0.0427, 0.2095, 0.549], ["O", "16b", 0.0453, 0.0591, 0.8368], ["O", "16b", 0.0702, 0.0499, 0.6217], ["O", "16b", 0.0605, 0.166, 0.1607], ["O", "16b", 0.07, 0.2187, 0.8084], ["O", "16b", 0.0722, 0.1565, 0.3897], ["O", "16b", 0.0802, 0.3309, 0.4666], ["O", "16b", 0.0863, 0.3719, 0.196]], "relaxed_in": "PBE", "starting_structure": "a measured one from the Crystallography Open Database", "before_relaxation": {"space_group": "Fdd2", "cell": {"a": 12.215, "b": 25.029, "c": 13.015}, "sites": [["Pb", "16b", 0.1076, 0.2117, 0], ["Pb", "16b", 0.1216, 0.1295, 0.722], ["V", "16b", 0.1074, 0.1321, 0.2568], ["Se", "16b", 0.0979, 0.0598, 0.9608], ["Se", "16b", 0.1096, 0.4501, 0.7256], ["Se", "16b", 0.118, 0.0287, 0.5089], ["O", "8a", 0, 0, 0.4459], ["O", "16b", 0.0154, 0.427, 0.5333], ["O", "16b", 0.0303, 0.4059, 0.7921], ["O", "16b", 0.0435, 0.2107, 0.5601], ["O", "16b", 0.0477, 0.0562, 0.8403], ["O", "16b", 0.0582, 0.0557, 0.6135], ["O", "16b", 0.0593, 0.1678, 0.1602], ["O", "16b", 0.0693, 0.2258, 0.8046], ["O", "16b", 0.0697, 0.1571, 0.3961], ["O", "16b", 0.0772, 0.3317, 0.4604], ["O", "16b", 0.0874, 0.3697, 0.2046]]}}, "values": {"volume_Å3_per_atom": 16.61, "density_g_per_cm3": 5.27, "formation_energy_eV_per_atom": -1.258, "band_gap_eV": 2.37, "least_direct_gap_eV": 2.37, "magnetic_order": "none"}, "measured": ["Measured at an unlisted temperature: a = 12.215 Å, b = 25.029 Å and c = 13.015 Å (Yeon et al., Inorganic Chemistry, 2011; COD 4327891). The relaxed volume is 10.2% larger. In the measured cell, the relaxed fractional coordinates put every atom within 0.25 Å of its measured place."], "notes_on_the_results": {"notes": ["Relaxed Pb₄V₂O₄(Se₂O₅)(SeO₃)₄: space group Fdd2, 66 atoms in the primitive cell, 16.61 Å³ per atom, 5.27 g/cm³", "Neighbours: Pb1 has 6 O at 2.46 to 2.84 Å [2 more O at 3.14 to 3.18 Å]. Pb2 has 6 O at 2.41 to 2.84 Å [2 more O at 3.16 to 3.24 Å]. V has 5 O (2 at 1.65 to 1.66 and 3 at 1.95 to 2.02 Å, the nearest two 110° apart). Se1, Se2 and Se3 have 3 O at 1.68 to 1.86 Å [SeO₃ trigonal pyramid]. O1 has 2 Se at 1.86 Å (125° apart). O2 has 1 Se at 1.75 Å and 1 V at 1.95 Å (Se–O–V 131°). O3 and O9 have 1 Se at 1.75 to 1.77 Å, 1 V at 1.97 to 2.02 Å (Se–O–V 127 to 131°) and 1 Pb at 2.76 to 2.82 Å. O4 has 1 Se at 1.68 Å and 1 Pb at 2.84 Å (Se–O–Pb 118°). O5, O8 and O11 have 1 Se at 1.69 to 1.74 Å and 2 Pb at 2.50 to 2.84 Å. O6 has 1 Se at 1.70 Å and 1 Pb at 2.41 Å (Se–O–Pb 132°). O7 and O10 have 1 V at 1.65 to 1.66 Å and 1 Pb at 2.46 to 2.49 Å (V–O–Pb 135 to 149°). The shortest Pb–V distance is 3.81 Å.", "DFT ends in this structure both from the starting structure and from a learned potential's guess.", "Formation energy: −1.258 eV per atom, from fcc Pb (space group Fm-3m), bcc V (space group Im-3m), trigonal Se (space group P3_121) and O₂ molecules.", "Magnetism: no moments survive from a start with parallel spins.", "Band gap (PBE): 2.37 eV, direct, at Γ. Spin–orbit coupling, which is left out, may narrow this gap. In our tests on 186 insulators with lead, pooled over methods from PBE and r²SCAN to hybrids and G₀W₀, it took 0.3 eV off the gap in the median, and up to 1.4."]}, "run_times": {"this_calculation": ["The learned potential PET-OMat, first guess at the structure, which DFT may not use (66 atoms): 19 s on 4 vCPUs (Intel Xeon).", "PBE single point, 3 runs (66 atoms): from 41 s (9 k-points, spin-polarised) to 45 s (45 k-points) on 16 vCPUs, summing to 2.1 min.", "PBE relaxation, 2 runs (66 atoms, 9 k-points): 51 s (10 steps) and 59 s (9 steps) on 16 vCPUs (Intel Xeon).", "PBE single point with band energies, 2 runs (66 atoms, 9 k-points): 23 s (bands at 4 k-points) and 64 s (bands at 40 k-points) on 16 vCPUs.", "Together these used 88 vCPU-minutes."]}}